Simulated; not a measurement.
{"formula": "La2Pd4CuSn3", "space_group": "P-4m2", "property": "optical response and colour of a metal", "method": {"name": "r²SCAN", "program": "dft", "known_error": "In our tests on 21 metals, its reflectance near 633 nm missed the measured one by 4 percentage points in the median, but by 19 to 28 in copper, TiN and AuAl₂, and in an earlier test by 38 in VN."}, "notes": ["The spectrum is that of independent particles, without local fields or spin–orbit coupling. The free electrons' damping isn't calculated, but taken as 0.1 eV. The transitions between bands are smeared by 0.1 eV, and their lifetimes, which would smooth peaks and dips, are left out.", "A reflectance is a flat surface's at normal incidence, and the colour is that of its mirror reflection in daylight. They and ε are means over polarisations. The film is free-standing and has that mean ε, and the sunlight is AM1.5G. The sphere is far smaller than the wavelength, and a value for a range is a mean over photon energy. The dip is the lowest clear local minimum from 390 to 750 nm, and its place is only rough.", "r²SCAN misplaces the f levels of La, so the transitions from or to them are unreliable.", "The lowest plasmon is taken as the first energy at which ε₁ rises through zero with an ε₂ under 2, or under 5 if that zero is sharp. The strongest peak of energy loss can lie far higher. Over 8 eV ε₁ often grazes zero, so the plasmon can be many eV wide, and another zero could have counted. Its energy hasn't been tested against measurement."], "structure": {"cell": {"a": 4.574, "c": 10.419}, "sites": [["La", "2g", 0, 0.5, 0.2562], ["Pd", "1a", 0, 0, 0], ["Pd", "1b", 0.5, 0.5, 0], ["Pd", "2g", 0, 0.5, 0.6201], ["Cu", "1c", 0.5, 0.5, 0.5], ["Sn", "1d", 0, 0, 0.5], ["Sn", "2g", 0, 0.5, 0.8695]], "relaxed_in": "r²SCAN", "starting_structure": "a calculated one from the Alexandria database"}, "values": {"unscreened_plasma_energy_of_free_electrons_eV": 4.07, "least_unscreened_plasma_energy_over_polarisations_eV": 3.27, "polarisation_of_plasmon_and_onset": "across c", "lowest_plasmon_eV": 11.5, "interband_onset_eV": null, "reflectance_percent": {"450 nm": 38, "550 nm": 52, "633 nm": 49, "650 nm": 49}, "permittivity_at_633_nm": {"ε1": -1.1, "ε2": 13}, "dip_in_reflectance": {"wavelength_nm": 400, "reflectance_percent": 32}, "interband_ε2": {"0.5 eV": 84, "0.75 eV": 37, "1 eV": 23, "1.25 eV": 18, "1.5 eV": 14, "2 eV": 13, "3 eV": 7.2, "5 eV": 6.2}, "plasmonic_quality_−ε1/ε2_at_633_nm": 0.08, "colour_CIELAB": {"L*": 76, "a*": -6, "b*": 11, "C*": 12}, "sunlight_absorbed_by_an_opaque_piece_percent": 42, "daylight_through_a_10_nm_film_percent": 34, "width_of_hyperbolic_range_eV": 0.0, "absorption_of_a_small_sphere_in_water_um2_per_um3": {"400 to 700 nm": 25, "700 to 1350 nm": 7.8}, "mean_interband_ε2_from_800_to_2500_nm": 30}, "ground_state": {"method": "r²SCAN", "program": "dft", "energy_above_hull_meV_per_atom": 36, "magnetic_order": "none"}, "notes_on_the_results": {"notes": ["The free electrons' plasma energy is 4.07 eV (4.4 across c and 3.3 along c). The plasmon is given for light polarised across c, where the crystal conducts best. That polarisation's ε₁ first rises through zero at 2.81 eV, but with an ε₂ of 7.2 that is too damped to count as a plasmon. The lowest zero that is sharp, or has little loss, is the plasmon at 11.50 eV.", "Up to 8 eV, the mean ε₂ of the transitions between bands has a local peak of 9.4 at 3.5 eV. For light polarised across c, the ε₂ of the transitions between bands is already over 1 at 0.3 eV, the lowest energy that is looked at, so no onset is given. A clear window, in which it stays under 1 just above the plasmon, is looked for only where the plasmon lies under 5 eV.", "At 633 nm, depending on the polarisation, it reflects 51% across c and 46% along c, a contrast of 5 points.", "Between 0.5 and 5 eV, a small sphere of it in water absorbs with its most prominent peak at 2.71 eV, where its cross-section for each volume is 35 μm² per μm³ and ε is −1.1 + 7.2i for the polarisation that absorbs most. By 5 eV that cross-section has risen further, to 70. The sphere's plasmon needs ε₁ near −3.5 and a small ε₂.", "From 3.60 eV to 4.25 eV, ε₁ is negative for one polarisation and positive for another, and that is the widest of several such stretches. But to count as hyperbolic it has to be larger in size than ε₂ in both, and no such range is 0.05 eV wide. Within that stretch it comes nearest at 4.03 eV, where ε is 0.75 + 9.0i across c and −0.77 + 8.9i along c."]}, "run_times": {"this_property": ["r²SCAN single point with independent-particle optics (10 atoms, 294 k-points, 147-point k-mesh for the optics, 187 bands, k·p interpolation between the k-points): 2.5 min on 4 vCPUs (AMD EPYC)."]}}